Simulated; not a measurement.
{"formula": "NaLaMgTeO6", "space_group": "P2_1/m", "property": "large polarons", "method": {"name": "r²SCAN, by Fröhlich's model and Feynman's solution of it, from the band masses, the Born charges and the vibrations at Γ", "program": "dft", "known_error": "In our tests on six simple semiconductors and halides, the electrons' coupling lay within 20% of the value that follows from measurements in five (listed by Devreese, arXiv:cond-mat/0004497) and was half of it in CuCl (whose measured phonon we took from memory), and holes, edges of d or f bands and compounds of Pb, Bi or Po weren't tested."}, "notes": ["Spin–orbit coupling is left out. Where an edge is made of the levels of Te, other than s levels, it can change that carrier's mass severalfold, and the other values change with the mass.", "Masses are in electron masses, at the polar phonons' energy from each band edge, and α is the Fröhlich coupling. The model leaves out short-range forces, which can trap a carrier whatever its α.", "Here k is in the reciprocal vectors of the cell that is given.", "The remaining notes are on the crystal's structure and ground state.", "The gap in r²SCAN is typically 20 to 30% too narrow, by our tests."], "caution": "Some of these results are doubtful; see the notes after them.", "values": {"electron_frohlich_coupling": null, "electron_polaron_binding_meV": null, "electron_polaron_mass_m_e": null, "hole_frohlich_coupling": null, "hole_polaron_binding_meV": null, "hole_polaron_mass_m_e": null, "mean_longitudinal_polar_phonon_meV": null}, "structure": {"cell": {"a": 5.569, "b": 5.542, "c": 7.86, "beta": 90.29}, "sites": [["Na", "2e", 0.2364, 0.25, 0.4993], ["La", "2e", 0.2451, 0.25, 0.0012], ["Mg", "2e", 0.7484, 0.25, 0.2682], ["Te", "2e", 0.7445, 0.25, 0.7434], ["O", "2e", 0.6695, 0.25, 0.5132], ["O", "2e", 0.8069, 0.25, 0.9931], ["O", "4f", 0.0162, 0.5051, 0.2662], ["O", "4f", 0.4951, 0.509, 0.2008]], "relaxed_in": "r²SCAN", "starting_structure": "a calculated one from the Materials Project"}, "ground_state": {"method": "r²SCAN", "program": "dft", "energy_above_hull_meV_per_atom": 0, "magnetic_order": "none"}, "notes_on_the_results": {"notes": ["A vibration at Γ is imaginary, at 76i cm⁻¹, so the crystal would distort. That vibration's kinetic energy is 94% O.", "ε∞ is 3.59. What follows is for the undistorted crystal, and leaves out any vibration that stays imaginary with the long wave's own field. By the others, 1/ε∞ − 1/ε₀, as a mean over directions, is 0.225. The longitudinal polar modes that screen most lie between 22 and 102 meV. One mean stands for them only roughly. Of all this, only ε∞ counts as a value.", "Electrons, at Γ: the conductivity mass is 0.53, and α uses ⟨√m⟩² = 0.53. Summed over the polar modes, α is 2.70, and with a mean phonon of 55 meV the length √(ħ/2mω) is 11.4 Å. The polaron is bound by 153 meV, and its mass is 0.93. None of these numbers for the electrons counts as a value, since the crystal would distort.", "Holes, at the zone-boundary point k = (0, 0, 0.5): the conductivity mass is 1.7, and α uses ⟨√m⟩² = 2.3, over 2 bands. Summed over the polar modes, α is 5.59, and with a mean phonon of 55 meV the length √(ħ/2mω) is 5.5 Å. The polaron is bound by 340 meV, and its mass is 38. With the band's anisotropy, the coupling is taken to add to the polaron's mass as α = 7.53 would in a round band. The bands' mixing, which is left out, would make the polaron heavier. By direction and band, the masses run from about 0.93 to 130 or more, so one mass stands for them only roughly. The polaron's binding and mass are unsure, since so strongly coupled a carrier may well trap itself and hop, which a large polaron's model doesn't describe. None of these numbers for the holes counts as a value, since the crystal would distort, and since in r²SCAN another valley at a point near k = (0.5, 0.36, 0), or a flat stretch of the band, lies within 0.05 eV of their edge, and the model leaves that out."]}, "run_times": {"this_property": ["r²SCAN DFPT Γ-point phonons, permittivity and Born charges with their ground state (20 atoms, 36 k-points, further k-points of its own for the field's response): 44 s on 16 vCPUs (AMD EPYC).", "r²SCAN single point with band energies, 2 runs (20 atoms, 36 k-points, bands at 105 k-points): 12 s each on 16 vCPUs (AMD EPYC).", "r²SCAN single point with band energies, 2 runs (20 atoms, 36 k-points, bands at 11 k-points): 10 to 18 s each on 4 vCPUs (AMD EPYC).", "Together these used 20 vCPU-minutes."]}}